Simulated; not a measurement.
{"material": "amorphous Ta₆₈Nb₁₈Al₁₄ oxide", "nominal_atomic_percent": {"Al": 4.17, "Nb": 5.36, "O": 70.24, "Ta": 20.24}, "how_its_cells_were_made": "The learned potential PET-MAD-S 1.6 cooled 6 melts of about 101 atoms (starting temperature 4000 to 4400 K) at 89 to 97 K/ps, with its pressure corrected to DFT's, to 45% of their starting temperature, and then to 300 K in a few ps. VASP, in r²SCAN+rVV10 without spin, then relaxed each glass's atoms and volume at 0 K. Springs kept the hot anions from pairing. So fast a quench leaves more disorder than a real glass has, and the composition may really crystallise or unmix.", "cell": "Number 5 of 6. One cell's values scatter about the glass's.", "atoms_in_the_cell": {"Al": 4, "Nb": 5, "O": 71, "Ta": 21}, "structure": {"method": "A learned potential's quench, last relaxed in r²SCAN+rVV10 by our DFT code.", "cubic_cell_side_angstrom": 11.023, "positions_angstrom": {"Al": [[4.62, 4.34, 6.56], [0.69, 7.74, 10.81], [2.36, 0.13, 6.53], [7.38, 5.11, 5.59]], "Nb": [[1.87, 4.34, 10.13], [5.51, 1.38, 6.78], [5.97, 7.44, 8.27], [8.35, 5.96, 11.01], [1.56, 6.01, 6.62]], "O": [[8.89, 2.24, 0.63], [1.46, 6.15, 11.01], [0.28, 1.76, 1.79], [10.28, 8.17, 6.55], [4.63, 6.72, 9.77], [6.08, 6.14, 3.11], [10.56, 3.26, 7.71], [9.76, 3.1, 3.33], [8.11, 4.24, 6.88], [3.39, 1.55, 2.69], [9.31, 4.97, 9.61], [7.61, 7.5, 0.86], [1.46, 5.15, 8.49], [7.54, 9.86, 1.78], [5.77, 0.11, 3.35], [3.56, 7.57, 4.34], [1.46, 2.81, 4.35], [8.42, 0.62, 3.32], [6.85, 1.82, 5.54], [7.61, 10.08, 5.71], [5.75, 0.92, 0.8], [6.17, 0.42, 8.26], [0.2, 0.34, 10.28], [0.15, 8.35, 9.25], [6.29, 5.0, 0.49], [6.04, 8.63, 4.01], [4.78, 9.71, 0.68], [3.33, 9.77, 3.13], [9.52, 10.86, 1.04], [1.21, 7.21, 5.11], [4.06, 0.33, 6.28], [0.29, 4.94, 2.19], [5.5, 9.02, 9.43], [1.97, 2.36, 9.54], [0.75, 10.15, 3.18], [4.99, 2.93, 7.6], [7.62, 8.19, 7.72], [4.03, 0.56, 9.74], [9.67, 1.92, 5.56], [2.81, 5.05, 3.55], [7.61, 4.19, 4.13], [1.91, 10.55, 8.22], [2.26, 0.08, 0.73], [4.88, 3.74, 2.64], [8.82, 8.7, 4.0], [9.93, 7.05, 0.23], [3.17, 5.28, 6.36], [0.02, 9.06, 0.85], [1.49, 1.62, 6.66], [3.87, 4.12, 9.83], [5.25, 7.7, 6.56], [8.62, 4.71, 1.42], [8.81, 9.26, 10.06], [7.57, 0.28, 10.44], [0.35, 4.75, 5.87], [6.98, 3.5, 9.33], [8.89, 1.68, 8.82], [7.09, 6.3, 9.5], [1.91, 7.68, 7.54], [5.49, 5.46, 7.85], [2.58, 4.18, 1.01], [4.17, 3.01, 5.27], [10.1, 10.44, 7.94], [7.71, 6.8, 5.45], [7.15, 2.49, 2.48], [0.2, 3.69, 10.86], [5.63, 5.23, 5.43], [1.44, 7.57, 2.51], [1.6, 9.77, 5.77], [3.73, 6.86, 1.41], [2.39, 8.55, 10.59]], "Ta": [[5.6, 4.72, 9.66], [4.05, 8.0, 0.04], [8.52, 8.4, 6.0], [5.72, 10.84, 10.07], [3.21, 3.18, 3.72], [9.48, 0.08, 9.54], [5.27, 7.06, 4.66], [0.47, 10.94, 1.53], [4.32, 11.02, 2.22], [8.31, 2.34, 4.26], [7.38, 9.93, 3.78], [10.31, 3.43, 1.51], [7.72, 0.98, 1.35], [9.03, 8.84, 0.78], [2.13, 0.61, 9.85], [6.49, 4.47, 2.36], [8.86, 3.58, 8.46], [0.27, 2.81, 5.95], [2.02, 5.72, 1.96], [1.88, 8.62, 4.0], [0.61, 9.03, 7.64]]}}, "density": {"method": "The volume that VASP's r²SCAN+rVV10 gave after the learned potential's quench.", "known_error": "It was 4% from the measured density (root mean square) in 45 oxide glasses and dense films.", "g_per_cm3": 6.83}, "thermal_conductivity": {"method": "Calculated by the harmonic theory of Allen and Feldman, in r²SCAN+rVV10 without spin, by our plane-wave PAW DFT code. That relaxed the cell's atoms again at its volume, to 0.003 eV/Å, and found its force constants by perturbation theory, at 500 eV and Γ. They were interpolated to 4×4×4 wavevectors, with the long-ranged forces of the Born charges. A mode's diffusivity sums its couplings to the others by the heat flux, and we gave that sum's delta function a Gaussian's standard deviation of 1.1 meV, which is four spacings of the lower half of the modes. The modes have Bose–Einstein statistics, and the structure is frozen at every temperature. Anharmonicity, the long free paths of sound waves, any electrons' heat and a film's interfaces are left out.", "known_error": "It usually reads low, and it failed its check on films. For about 55 bulk oxide glasses at room temperature, it gave a median 0.8 of the measured value, and 0.65 to 1.1 for eight in ten. About a quarter of those were measured as diffusivities, which we multiplied by our own heat capacities. For 19 oxide and nitride films the median was 0.8 too, but that range was 0.5 to 1.6, and it predicted the changes between one laboratory's films no better than assuming none. In–Zn and In–Ga–Zn oxides read 0.45 to 0.75, and no oxide of Hf or Zr could be checked. Other temperatures are nearly unchecked, and the cold values can be much lower still, as Si₃N₄'s was at 100 K.", "at_300_k_w_per_m_k": 0.749, "along_x_y_and_z_at_300_k_w_per_m_k": [0.742, 0.744, 0.762], "by_temperature_w_per_m_k": {"100 K": 0.38, "150 K": 0.519, "200 K": 0.62, "250 K": 0.694, "300 K": 0.749, "400 K": 0.822, "500 K": 0.865, "600 K": 0.892}}, "dielectric_response": {"method": "Perturbation theory in r²SCAN+rVV10 by our DFT code, on a shifted 2×2×2 mesh, with the ions' part from the harmonic modes at Γ. One soft mode can dominate that part in a cell.", "known_error": "These weren't themselves checked against measurements. In 356 oxide cells both constants were a median 2% above those of a method in VASP, whose static constant erred by about 25% against measured oxides. That one was 1.6 to 1.8 times too high for five of nine films with much La or Zr, and only 0.4 to 0.6 of the four highest measured constants, those of Nb₂O₅, SrTa₂O₆, LaLuO₃ and a bismuth borate.", "electronic_dielectric_constant": 4.37, "static_dielectric_constant": 25.7, "mean_born_charges_e": {"Al": 3.38, "Nb": 6.26, "O": -2.48, "Ta": 6.24}}, "run_times": ["r²SCAN+rVV10 relaxation, perturbation theory with a field and Allen–Feldman sums in our DFT code (101 atoms): 662 s on 16 vCPUs (AMD EPYC)."]}